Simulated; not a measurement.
{"formula": "Ti4VO8", "space_group": "P1", "property": "relaxed structure and formation energy", "method": {"name": "r²SCAN+U (U = 1.4 eV on Ti and 1 eV on V)", "program": "dft", "known_error": "On oxides and halides with a U in our tests, it missed measured formation enthalpies by 0.03 eV per atom and volumes by 1% on average. Its competing phases and elements may have used any of our builds. Put on one zero, their energies agreed within 0.13 meV per atom in nine of ten, but about one magnetic run in fifty ended in another state."}, "notes": ["A learned potential took the relaxation's first steps, and DFT finished it. No distortion of lower symmetry was looked for, except any that an order of spins or orbitals brings, so the crystal may be unstable against one.", "The hull is built from a list of measured and predicted phases of these elements, in the same method. Most of those were relaxed by a learned potential and then loosely by DFT, which in a few left the potential's cell as it was.", "The energies of the metals with a U, and of O₂, F₂ and Cl₂, each have a shift that is fitted to measured formation enthalpies.", "A label such as Ti1 counts that element's sites, in the structure's order.", "The formation energy is relative to Ti's fitted energy, V's fitted energy and O₂'s fitted energy.", "Its gap is called direct or indirect in the zone of the magnetic cell, which is twice as large as the crystal's primitive cell and folds its bands.", "In our tests on oxides, the gap in r²SCAN with a U missed measured ones by 0.5 eV on average, and was about as often too wide as too narrow.", "r²SCAN+U can choose the wrong magnetic order, or give one to a crystal that really has none.", "With a U, an order of the d orbitals can distort a crystal far more than it really does."], "caution": "Some of these results are doubtful; see the notes after them.", "values": {"formation_energy_eV_per_atom": -2.947, "energy_above_hull_meV_per_atom": 152, "band_gap_eV": 0.61, "gap_is_direct": false, "least_direct_gap_eV": 0.77, "density_g_per_cm3": 4.12, "volume_Å3_per_atom": 11.49, "magnetic_order": "antiferromagnetic", "kind_of_order_is_decided_in_this_method": true, "net_moment_μB_per_formula_unit": 0.0, "dimensions_of_bonding": 3, "is_polar": true, "nearest_neighbours_Å": {"Ti–O": 1.8, "V–O": 2.04}, "neighbours": {"Ti1 and Ti3": "6 O at 1.80 to 2.11 Å [TiO₆ octahedron, uneven bonds, angles 79 to 107°]", "Ti2 and Ti4": "6 O at 1.99 to 2.20 Å [TiO₆ octahedron, uneven bonds, angles 81 to 99°]", "V": "6 O at 2.04 to 2.07 Å [VO₆ octahedron, angles 80 to 100°]", "O1 and O7": "4 Ti at 1.96 to 2.16 Å", "O2 and O6": "2 Ti (1 at 1.80 to 1.81 and 1 at 2.11 Å) and 1 V at 2.07 Å", "O3, O4, O5 and O8": "3 Ti at 1.97 to 2.20 Å and 1 V at 2.04 to 2.06 Å"}, "shortest_distances_of_other_pairs_Å": {"Ti–V": 2.88, "Ti–Ti": 2.97}, "lowest_mixture_of_other_formulas": [{"formula": "Ti3O5", "space_group": "Cmc2_1", "share_of_atoms": 0.615, "formation_energy_eV_per_atom": -3.22, "structure_is_from": "our own calculations"}, {"formula": "TiVO3", "space_group": "R-3", "share_of_atoms": 0.385, "formation_energy_eV_per_atom": -2.905, "structure_is_from": "the Materials Project"}], "energy_above_that_mixture_meV_per_atom": 152}, "structure": {"cell": {"a": 5.871, "b": 5.909, "c": 5.96, "alpha": 119.55, "beta": 118.81, "gamma": 90.3}, "sites": [["Ti", "1a", 0, 0, 0], ["Ti", "1a", 0.0239, 0.5285, 0.4903], ["Ti", "1a", 0.0529, 0.4919, 0.9843], ["Ti", "1a", 0.527, 0.0202, 0.4913], ["V", "1a", 0.5267, 0.508, 0.4905], ["O", "1a", 0.2498, 0.7675, 0.9913], ["O", "1a", 0.2534, 0.265, 0.0119], ["O", "1a", 0.2572, 0.7302, 0.4489], ["O", "1a", 0.2639, 0.2435, 0.4523], ["O", "1a", 0.7811, 0.7896, 0.5353], ["O", "1a", 0.798, 0.7412, 0.9685], ["O", "1a", 0.801, 0.2665, 0.9911], ["O", "1a", 0.8027, 0.296, 0.5287]], "relaxed_in": "r²SCAN+U (U = 1.4 eV on Ti and 1 eV on V)", "before_relaxation": {"source": "a calculated one from the Alexandria database", "space_group": "C2/m", "cell": {"a": 10.073, "b": 5.937, "c": 5.842, "beta": 124.1}, "sites": [["Ti", "2a", 0, 0, 0], ["Ti", "2d", 0, 0.5, 0.5], ["Ti", "4e", 0.25, 0.25, 0], ["V", "2c", 0, 0, 0.5], ["O", "4i", 0.2382, 0, 0.7727], ["O", "4i", 0.2494, 0, 0.2394], ["O", "8j", 0.0056, 0.2459, 0.7509]]}}, "notes_on_the_results": {"notes": ["The crystal's relaxation began in space group C2/m with 13 atoms in the primitive cell, and didn't keep that symmetry.", "Through their 6 O, Ti1 and Ti3 each share edges with 6 Ti and 2 V. Through their 6 O, Ti2 and Ti4 each share edges with 4 Ti and 2 V, and corners with 6 Ti (Ti–O–Ti 168 to 172°). Through its 6 O, V shares edges with 8 Ti.", "The Ti₃O₅ in the mixture lies 24 meV per atom below a measured form, which is in space group C2/m (COD 2310725).", "No other structure of this formula was found to lie lower.", "Occupations of the d shells' natural orbitals, out of 1 for each spin, with U = 1.4 eV on Ti and 1 eV on V: Ti2, majority 0.92, 0.23, 0.19, 0.17, 0.13 and minority 0.21, 0.17, 0.13, 0.11, 0.07; Ti4, majority 0.90, 0.26, 0.22, 0.17, 0.11 and minority 0.20, 0.17, 0.11, 0.10, 0.07; Ti1, majority 0.31, 0.28, 0.20 × 2, 0.17 and minority 0.31, 0.28, 0.19, 0.17, 0.16; Ti3, majority 0.31, 0.28, 0.21, 0.20, 0.18 and minority 0.31, 0.28, 0.19, 0.18, 0.15. Other sites are left out.", "The electrons with a U may settle in several states, and this is the lowest that a search found in this cell. The orbitals with a U have less symmetry than the starting structure, and the atoms were free to follow."]}, "run_times": {"relaxation_and_ground_state": ["The learned potential PET-OMat, first guess at the structure, which DFT may not use (13 atoms): 8 s on 4 vCPUs (AMD EPYC).", "r²SCAN+U single point, 7 runs (13 atoms): from 10 s (4×4×4 k-mesh, spin-polarised) to 43 s (576 k-points, spin-polarised) on 4 vCPUs, summing to 2.7 min.", "r²SCAN+U single point, 63 runs (spin-polarised): from 8 s (13 atoms, 200 k-points, light settings) to 1.7 min (26 atoms, 150 k-points) on 16 vCPUs, summing to 36 min.", "r²SCAN+U search for the lowest filling of the orbitals, 3 runs (spin-polarised, light settings): from 40 s (26 atoms, 8 k-points) to 3.3 min (13 atoms, 16 k-points) on 4 vCPUs, summing to 5.3 min.", "r²SCAN+U relaxation, 9 runs (spin-polarised): from 33 s (13 atoms, 288 k-points, 2 steps) to 2.3 min (26 atoms, 64 k-points, 11 steps) on 16 vCPUs (AMD EPYC), summing to 11 min.", "r²SCAN+U single point with band energies, 2 runs (26 atoms, 150 k-points, spin-polarised): 56 s (bands at 44 k-points) and 2.7 min (bands at 243 k-points) on 16 vCPUs (AMD EPYC).", "Together these used 14 vCPU-hours."]}}